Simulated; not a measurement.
{"formula": "BiMnVO5", "space_group": "P-1", "property": "band gap and magnetic moments under pressure", "method": {"name": "r²SCAN+U (U = 1.7 eV on Mn and 1 eV on V), from cells of slightly less and more volume with the shape and atoms relaxed, at 0 K", "program": "dft", "known_error": "In our tests of r²SCAN on nine mostly stiff crystals without moments, the gap's dE/d ln V was on average 1.0 eV from the measured one and its dE/dP 7 meV per GPa, though a soft crystal's error per GPa can be many times that, and those tests say nothing of a magnet's slopes."}, "notes": ["The slopes leave out spin–orbit coupling, which can change them.", "The remaining notes are on the crystal's structure and ground state.", "In our tests on oxides, the gap in r²SCAN with a U missed measured ones by 0.5 eV on average, and was about as often too wide as too narrow.", "r²SCAN+U can choose the wrong magnetic order, or give one to a crystal that really has none."], "values": {"gap_slope_with_pressure_meV_per_GPa": -57.5, "gap_slope_with_log_volume_eV": 2.92, "least_direct_gap_slope_with_log_volume_eV": 2.86, "log_moment_slope_with_log_volume": 0.05, "hydrostatic_bulk_modulus_GPa": 50.7}, "structure": {"cell": {"a": 5.371, "b": 6.926, "c": 7.005, "alpha": 109.93, "beta": 107.81, "gamma": 96.54}, "sites": [["Bi", "2i", 0.0987, 0.2582, 0.0351], ["Mn", "2i", 0.3275, 0.868, 0.7252], ["V", "2i", 0.341, 0.3195, 0.6152], ["O", "2i", 0.0916, 0.2828, 0.3714], ["O", "2i", 0.2229, 0.1602, 0.7293], ["O", "2i", 0.2636, 0.9994, 0.0506], ["O", "2i", 0.3818, 0.7438, 0.4253], ["O", "2i", 0.4311, 0.5851, 0.7892]], "relaxed_in": "r²SCAN+U (U = 1.7 eV on Mn and 1 eV on V)", "starting_structure": "a calculated one from the Materials Project"}, "ground_state": {"method": "r²SCAN+U", "program": "dft", "energy_above_hull_meV_per_atom": 0, "band_gap_eV": 2.14, "band_gap_with_spin_orbit_eV": 2.09, "magnetic_order": "antiferromagnetic"}, "notes_on_the_results": {"notes": ["With 2% less and more volume (steps of 0.02 in ln V), and the shape and atoms relaxed, in the same magnetic order, the pressure changes by +1.05 and −0.97 GPa, which is a bulk modulus of 50.7 GPa. Each 1% of volume changes a by 0.33%, b by 0.29% and c by 0.35%, and the angles too.", "The r²SCAN+U gap changes by −59 meV when squeezed and by +57 meV when stretched, so dE/d ln V is 2.92 eV and dE/dP is −57.5 meV per GPa.", "The least direct gap changes by −58 meV when squeezed and by +56 meV when stretched, so its dE/d ln V is 2.86 eV and its dE/dP is −56.4 meV per GPa.", "The integral of the spin density's size, which is 0.62 μB per atom, changes by −0.09% when squeezed and by +0.09% when stretched, so d ln m/d ln V is 0.05."]}, "run_times": {"this_property": ["r²SCAN+U relaxation in a fixed cell, 9 runs (32 atoms, 96 k-points, spin-polarised): from 64 s (3 steps) to 2.0 min (7 steps) on 16 vCPUs (AMD EPYC), summing to 15 min.", "r²SCAN+U single point with band energies, 3 runs (32 atoms, 96 k-points, spin-polarised): from 45 s (bands at 50 k-points) to 69 s (bands at 49 k-points) on 16 vCPUs (AMD EPYC), summing to 2.8 min.", "Together these used 4.6 vCPU-hours."]}}